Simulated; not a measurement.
{"formula": "NbPd8Cu2", "space_group": "C2/m", "property": "electric field gradients and quadrupole couplings", "method": {"name": "r²SCAN", "program": "our DFT code", "known_error": "In our tests on 74 crystals, 83 quadrupole couplings of various elements lay typically 10% from the measured ones, and within 25% four times in five, though small ones can be far off."}, "notes": ["The gradients are for atoms at rest. Vzz is the tensor's principal value of largest size. A coupling is the size of eQVzz/h, for the isotope's tabulated quadrupole moment Q (Stone, IAEA, INDC(NDS)-0833, 2021). A site's number counts its element's sites in the structure's order."], "caution": "Some of these results are doubtful; see the notes after them.", "values": {"sites": {"Nb": {"Vzz_1e21_V_per_m2": -0.64, "asymmetry": 0.19, "isotope": "93Nb", "quadrupole_coupling_size_MHz": 4.94, "highest_NQR_line_MHz": 0.821}, "Pd1": {"Vzz_1e21_V_per_m2": 5.55, "asymmetry": 0.36, "isotope": "105Pd", "quadrupole_coupling_size_MHz": 88.5, "highest_NQR_line_MHz": 25.9}, "Pd2": {"Vzz_1e21_V_per_m2": 6.65, "asymmetry": 0.29, "isotope": "105Pd", "quadrupole_coupling_size_MHz": 106, "highest_NQR_line_MHz": 31.3}, "Pd3": {"Vzz_1e21_V_per_m2": -6.62, "asymmetry": 0.39, "isotope": "105Pd", "quadrupole_coupling_size_MHz": 106, "highest_NQR_line_MHz": 30.8}, "Pd4": {"Vzz_1e21_V_per_m2": -5.99, "asymmetry": 0.24, "isotope": "105Pd", "quadrupole_coupling_size_MHz": 95.5, "highest_NQR_line_MHz": 28.3}, "Cu": {"Vzz_1e21_V_per_m2": -0.65, "asymmetry": 0.88, "Vzz_axis": "at 34° to its shortest bond (to Pd)", "isotope": "63Cu", "quadrupole_coupling_size_MHz": 3.47, "highest_NQR_line_MHz": 1.94}}}, "structure": {"cell": {"a": 13.775, "b": 3.959, "c": 6.103, "beta": 106.23}, "sites": [["Nb", "2a", 0, 0, 0], ["Pd", "4i", 0.0964, 0, 0.4549], ["Pd", "4i", 0.1814, 0, 0.9186], ["Pd", "4i", 0.3609, 0, 0.8107], ["Pd", "4i", 0.4545, 0, 0.2701], ["Cu", "4i", 0.274, 0, 0.3643]], "relaxed_in": "r²SCAN", "starting_structure": "a calculated one from the Alexandria database"}, "ground_state": {"method": "r²SCAN", "program": "our DFT code", "energy_above_hull_meV_per_atom": 21, "magnetic_order": "none"}, "notes_on_the_results": {"notes": ["By Löwdin's projections, Cu's d orbitals hold 9.77 electrons, and dxy + dx²−y² − (dxz + dyz)/2 − dz² is +0.01, with z along the axis of Vzz. These counts move charge from anions to cations, so they compare only between sites with like neighbours, and to about 0.03 electron. A positive imbalance makes Vzz more positive, but uneven p orbitals, which aren't counted, often outweigh it.", "The gradient at Pd1, Pd2, Pd3 and Pd4 is what is left of large parts that cancel. In our repeats of gradients over 0.3 × 10²¹ V/m² that passed our other checks, our DFT code's and VASP's sizes differed by over a quarter at 3 of 36 sites of Pd and 12 of 55 of Pt.", "At Nb, Pd1, Pd2, Pd3 and Pd4, a coarser mesh of k-points may change the gradient by up to a quarter, or by 0.04 × 10²¹ V/m² where it is small.", "Where the asymmetry is near 1, Vzz's sign and axis say little."]}, "run_times": {"this_property": ["Our DFT code, r²SCAN single point with electric field gradients, 2 runs (11 atoms): 32 s (600 k-points) and 67 s (1,280 k-points) on 16 vCPUs (Intel Xeon).", "Our DFT code, r²SCAN single point (11 atoms, 600 k-points): 39 s on 16 vCPUs (Intel Xeon).", "Together these used 37 vCPU-minutes."]}}